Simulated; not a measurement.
{"formula": "Ba6Ru3O14", "space_group": "P3", "property": "lattice thermal conductivity", "of": {"temperature_K": 600}, "method": {"name": "the phonons' Boltzmann equation with three-phonon, four-phonon and isotope scattering but none by electrons or spins, and wave-like tunnelling between branches, on forces from r²SCAN", "program": "The DFT code, phono3py 4.13 and FourPhonon 1.3, with our own scripts for the force constants", "known_error": "In our tests near 300 K, some in PBEsol, crystals that were too anharmonic for this method or had imaginary modes came out at 0.3 to 4 times the measured value."}, "notes": ["The crystal is taken as perfectly ordered, and any mixing of its elements on one kind of site, as in a solid solution, would usually lower the conductivity, and greatly if their masses differ widely.", "An element's sites are numbered in the order in which the structure lists them.", "The supercells' electrons are smeared by 0.2 eV, which weakens any anomaly that comes from the Fermi surface.", "Wavevectors q are in the reciprocal axes of the conventional cell.", "The remaining notes are on the crystal's structure and ground state.", "Without a U, r²SCAN can turn an insulating oxide or halide with moments into a metal.", "r²SCAN can give a metal moments that are too large, or that the real one lacks, and can choose the wrong order."], "caution": "Some of these results are doubtful; see the notes after them.", "structure": {"cell": {"a": 9.549, "c": 5.228}, "sites": [["Ba", "3d", 0.0096, 0.4399, 0], ["Ba", "3d", 0.3122, 0.2261, 0.465], ["Ru", "1a", 0, 0, 0.0238], ["Ru", "1b", "1/3", "2/3", 0.5598], ["Ru", "1c", "2/3", "1/3", 0.7047], ["O", "1a", 0, 0, 0.6836], ["O", "1b", "1/3", "2/3", 0.2195], ["O", "3d", 0.0549, 0.1949, 0.1644], ["O", "3d", 0.1997, 0.7297, 0.6879], ["O", "3d", 0.4681, 0.2713, 0.9133], ["O", "3d", 0.5276, 0.1348, 0.5017]], "relaxed_in": "r²SCAN", "starting_structure": "a calculated one from the Alexandria database"}, "values": {"conductivity_W_per_m_K": null}, "ground_state": {"method": "r²SCAN", "program": "dft", "energy_above_hull_meV_per_atom": 99, "magnetic_order": "ferrimagnetic", "kind_of_order_is_decided_in_this_method": false}, "notes_on_the_results": {"notes": ["The conductivity isn't settled, since at 600 K the calculated widths of its phonons are on average 19.9% of their frequencies, counting none as over 100%, and we trust this perturbation theory only up to 8%. Without four-phonon scattering, whose calculated rates are unsure once they are so high, the mean width would be 12.5%. The fitted force constants give no imaginary phonon.", "The solution itself came to 0.56 W/(m K), as a mean over directions. That and the figures below may be far off, and count as no values. In our tests, crystals that were too anharmonic mostly came out at 0.4 to 0.9 times their measured conductivities, but CuI at 4 times. The force constants were fitted to the forces in 48 randomly displaced supercells, without the long-range forces of Born charges, which need a gap.", "By direction, the solution came to 0.54 W/(m K) in the plane of a and b, and 0.59 along c.", "The forces are those of the ferrimagnetic state that was calculated, at 0 K. Its spins then have less symmetry than the crystal, so the fit averages the force constants over their domains, and misses the harmonic forces by 3.2%. Heat that the spins carry is left out, and so is their scattering of phonons. That scattering would lower the lattice's part, above all where the spins are disordered. In r²SCAN the crystal has no gap, or one of under 0.1 eV. Heat that electrons carry, which is most of a good metal's, is left out, and so is their scattering of phonons. In our test, InAs, InSb and black phosphorus, whose calculated gaps are under 0.1 eV, came within 13% of their measured conductivities. Cu, TiC and θ-TaN came within 15% of the lattice's part in published calculations that have that scattering, but W was 4 times as high. Al was about 2 to 3.5 times as high as published even without it. TiN, HfN, TaC and NbC, which were checked for their high values, were 4 to 9 times as high as published lattice parts.", "The heat capacity is 2.19 MJ/(m³ K). In displacements as large as classical thermal motion's, the cubic forces are 30% of the harmonic ones. The strongest bonds set that figure, which says little of a loosely held atom. Over all the modes, most of which carry little heat, the phonons' widths are on average 19.9% of their frequencies, and would be 12.5% without four-phonon scattering. Four-phonon collisions make 22% of the scattering of those that carry the heat.", "Half of the heat is carried by phonons below 31 cm⁻¹, and nine tenths below 358, in a spectrum that reaches 790 and whose widest gap runs from 568 to 658. Half is carried by free paths of over 3.9 nm, in modes that hold 0.45% of the heat capacity. Half is carried by phonons that are faster than 2.0 km/s, and half by those that live longer than 1.9 ps. These medians follow whichever modes still carry the heat, so more scattering can raise them.", "By frequency, in steps of 50 cm⁻¹ from zero, the shares of the heat are 71, 12, 2, 1, 1, 2, 1, 1 and 6%, with 4% above 450. By branch, counted from the lowest at each wavevector, the first 6 carry 24, 25, 19, 2, 2 and 2%, and the other 63 together 25%.", "These are the 8 modes with the largest shares of the heat on this mesh of 275 wavevectors, each with its number of equivalent wavevectors, its frequency, speed and lifetime, and their joint share: branch 2 at q = (1/5, 0, 0), ×6, 18 cm⁻¹, 2.2 km/s, 7.5 ps, 8.9%; branch 3 at q = (1/5, 0, 0), ×6, 31 cm⁻¹, 3.5 km/s, 2.7 ps, 8.2%; branch 1 at q = (0, 1/5, 1/11), ×6, 17 cm⁻¹, 2.1 km/s, 4.6 ps, 4.0%; branch 1 at q = (1/5, 0, 0), ×6, 15 cm⁻¹, 2.0 km/s, 3.7 ps, 3.7%; branch 2 at q = (1/5, 0, 1/11), ×6, 20 cm⁻¹, 2.0 km/s, 4.4 ps, 3.5%; branch 1 at q = (1/5, 0, 1/11), ×6, 14 cm⁻¹, 1.9 km/s, 4.7 ps, 3.3%; branch 3 at q = (0, 1/5, 1/11), ×6, 36 cm⁻¹, 3.1 km/s, 1.6 ps, 3.2%; branch 3 at q = (0, 0, 1/11), ×2, 15 cm⁻¹, 2.7 km/s, 7.0 ps, 3.0%. The modes nearest Γ also stand for the longer waves that the mesh misses, so their shares, and those of the lowest frequencies, depend on the mesh. The four-phonon rates are sampled at random, so the lifetime and share of a mode that is scattered mostly that way can be far off.", "It would be 10% higher without four-phonon scattering, the same with one isotope of each element, and the same by relaxation times, which treat every collision as resisting the flow. Tunnelling between modes gives 69% of it, or 0.38 W/(m K), which is left out of the shares of the heat above. Our own correction for the longest sound waves, which phono3py's mesh samples poorly, gives 6% of the conductivity. In grains of 100 nm, whose walls scatter every phonon, it is 0.54 W/(m K), or 96% as much. That includes 0.38 W/(m K) of tunnelling, which was calculated again with the walls' scattering added to the modes' widths. Of the heat in those grains, tunnelling aside, half is carried below 31 cm⁻¹ and nine tenths below 409, and the lowest three branches carry 66%. With tunnelling, the conductivity within such a grain is 0.53 W/(m K) along a, 0.53 along b and 0.58 along c. Tunnelling isn't calculated again for the mean values without four-phonon scattering and with one isotope of each element, but is held at 0.38 W/(m K).", "By the fitted force constants, the lowest optical mode at Γ is 50 cm⁻¹, with 47% of its kinetic energy on Ba (26% on Ba2 and 21% on Ba1), 30% on Ru (22% on Ru3) and 24% on O; and the lowest mode of the waves that double the cell, at L, is 27 cm⁻¹, with 70% of its kinetic energy on Ba (51% on Ba2 and 19% on Ba1), 18% on Ru (16% on Ru1) and 12% on O. Under 40 cm⁻¹ the fit can be off by tens of cm⁻¹, and can hide a weak instability. A mode can be low because its atoms are heavy, so these shares needn't show which atom is held most loosely.", "At 600 K its phonons are strongly damped. Heat then also shifts their frequencies, which is left out, and can change the value by a third or more.", "A separate calculation of its harmonic spectrum, by frozen waves, found no imaginary mode at its own wavevectors.", "The remaining notes are on the crystal's structure and ground state.", "A distortion to a lower symmetry strains the crystal by up to 0.6% and shifts atoms by up to 0.08 Å, which is averaged out in the structure that is given.", "The ground state's Fermi level lies about 0.1 eV above a gap of about 0.5 eV, with 1 electron between them for every 23 atoms, and about 0.5 eV below a gap of about 0.3 eV, with 3 holes between them for every 23 atoms.", "The ground state leaves out spin–orbit coupling, which is strong on Ru, and can change or remove the moments, and with them the order and any gap."]}, "run_times": {"this_property": ["Drawing of randomly displaced supercells: 4 s on 4 vCPUs (AMD EPYC).", "r²SCAN single point, 29 runs (spin-polarised): from 6.5 min (184 atoms, 12 k-points) to 15 min (230 atoms, 12 k-points) on 32 vCPUs (AMD EPYC), summing to 4.7 h.", "r²SCAN single point, 23 runs (spin-polarised): from 5.9 min (138 atoms, 9 k-points) to 15 min (230 atoms, 6 k-points) on 16 vCPUs (AMD EPYC), summing to 3.7 h.", "phono3py and FourPhonon, phonon Boltzmann transport with three-phonon scattering and randomly sampled four-phonon processes, after a fit of force constants to given forces (23 atoms, 275 three-phonon q-points): 9.0 min on 16 vCPUs (AMD EPYC).", "Together these used 211 vCPU-hours."]}}